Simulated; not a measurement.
{"property": "how strain changes a point defect's energies", "host": "rock-salt TaC", "formula": "TaC", "defect": "Cr on a site of Ta", "symbol": "Cr_Ta", "method": "Plane-wave PAW DFT, in a supercell of 128 sites with 6×6×6 k-points, Methfessel–Paxton smearing of 0.2 eV and the defect's own symmetry, at 0 K and without vibrations, dispersion or spin–orbit coupling. It started on that site and was rattled and relaxed, and no other site was searched. PBEsol relaxed the atoms to 0.005 eV/Å without strain, and to 0.01 at each strain of the series. r²SCAN and RPBE each moved the atoms again, without strain. Each method has its own lattice and elastic constants, and its cutoff's middle is 390 eV in PBEsol, 570 eV in r²SCAN and 390 eV in RPBE. Each relaxed cell was searched for lower electronic states of that symmetry. A strained one starts from the unstrained structure and magnetic order, so another form may come lower under strain. Dipoles come from the stress less the perfect supercell's, averaged over the defect's own symmetry.", "known_error": "On about 4×4×4 k-points the main method (PBEsol, or RPBE in Fe, Co and Ni) missed 63 measured volumes of solutes and vacancies in elemental metals by just over 25% of their mean size on average, with every clear sign right, which narrowly fails a mark that was set beforehand. It was worst in iron and for both vacancies that were checked, whose contractions came out about twice the measured ones. No compound was checked. The series' departures from straight lines depend on the k-mesh, and are unsure.", "definitions": "Strain and stress are positive in tension. The conventional cell's a lies along x and its b in the plane of x and y, and tensors are listed as xx, yy, zz, yz, xz and xy. The elastic dipole is minus the formation energy's slope in the strain, with the atoms' chemical potentials fixed. The relaxation volume is that energy's slope in the pressure, where 1 Å³ is 6.24 meV/GPa. It's the crystal's change of volume at a fixed number of sites. An atom's listed neighbours are only its nearest, and may leave out bonds that are over about a tenth longer. Under biaxial strain the crystal is a film on the named plane with a free face, and under uniaxial stress a bar along the named direction with free sides, both by linear elasticity.", "notes": [], "host_crystal": {"space_group": "Fm-3m", "a_b_c_Å": {"PBEsol": [4.439, 4.439, 4.439], "r²SCAN": [4.462, 4.462, 4.462], "RPBE": [4.495, 4.495, 4.495]}, "volume_per_atom_Å3": {"PBEsol": 10.93, "r²SCAN": 11.1, "RPBE": 11.36}, "bulk_modulus_GPa": {"PBEsol": 341, "r²SCAN": 336, "RPBE": 310}, "elastic_constants_in_PBEsol_GPa": {"C11": 774, "C12": 125, "C44": 185}}, "structure_in_PBEsol": {"point_group_within_0.04_Å": "m-3m", "in_words": "One Cr has 6 C at 2.18 Å, and lies on a site of Ta, which in the perfect crystal has 6 neighbours at a mean 2.22 Å. The largest moments, in μB, are 1.72 on Cr.", "nearest_atoms_Å": ["Cr 0.00 0.00 0.00", "C 2.18 0.00 0.00", "C 0.00 0.00 -2.18", "C 0.00 0.00 2.18", "C 0.00 -2.18 0.00", "C 0.00 2.18 0.00", "C -2.18 0.00 0.00"]}, "change_in_the_cell's_moment_μB": {"PBEsol": 1.6, "r²SCAN": 2.1, "RPBE": 1.9}, "guest's_moment_μB": {"PBEsol": 1.7, "r²SCAN": 2.4, "RPBE": 2.0}, "Bader_charges_and_volumes_in_PBEsol": "Cr +1.24 e and 8.7 Å³; the perfect host's C -1.86 e and 10.9 Å³; the perfect host's Ta +1.86 e and 10.9 Å³", "elastic_dipole_eV": {"PBEsol": [-7.5, -7.5, -7.5, 0.0, 0.0, 0.0], "r²SCAN": [-5.4, -5.4, -5.4, 0.0, 0.0, 0.0], "RPBE": [-5.9, -5.9, -5.9, 0.0, 0.0, 0.0]}, "relaxation_volume_Å3": {"PBEsol": -3.5, "r²SCAN": -2.6, "RPBE": -3.1}, "slopes_of_the_formation_energy": {"meV_per_%_of_biaxial_strain": {"(0 0 1)": {"PBEsol": 126, "r²SCAN": 89, "RPBE": 97}}, "meV_per_%_of_strain_under_uniaxial_stress": {"[1 0 0]": {"PBEsol": 54, "r²SCAN": 38, "RPBE": 41}}}, "agreement_of_the_methods": "Each of the defect's volumes and slopes has 3 methods. Of the 3 that aren't close to zero, they agree on every sign, and their range is a median 30% of the largest size.", "series_in_PBEsol": {"hydrostatic_pressure": {"volume_change_%": [-1.5, 0.0, 1.5], "pressure_GPa": [5.29, 0.0, -4.95], "defect": {"change_in_formation_energy_meV": [-118, 0, 107], "mean_distance_from_Cr_to_its_6_nearest_C_Å": [2.166, 2.179, 2.192]}}, "biaxial_strain_on_(0 0 1)": {"strain_%": [-2.0, -1.0, 0.0, 1.0, 2.0], "stress_GPa": [-19.39, -9.12, 0.0, 8.07, 15.18], "volume_change_per_unit_strain": 1.68, "defect": {"change_in_formation_energy_meV": [-312, -140, 0, 113, 203], "mean_distance_from_Cr_to_its_6_nearest_C_Å": [2.15, 2.164, 2.179, 2.194, 2.209]}}, "uniaxial_stress_along_[1 0 0]": {"strain_%": [-1.0, 0.0, 1.0], "stress_GPa": [-7.78, 0.0, 7.0], "volume_change_per_unit_strain": 0.72, "defect": {"change_in_formation_energy_meV": [-60, 0, 47], "mean_distance_from_Cr_to_its_6_nearest_C_Å": [2.173, 2.179, 2.185]}}}, "run_times": ["PBEsol relaxation, in the DFT code (128 atoms): 153 s on 32 vCPUs (Intel Xeon).", "PBEsol relaxation and search for lower states of the perfect supercell, in the DFT code (128 atoms): 142 s on 32 vCPUs (Intel Xeon).", "PBEsol relaxation and search for lower states, in the DFT code (128 atoms): 251 s on 32 vCPUs (AMD EPYC).", "PBEsol relaxations and searches for lower states under strain of the perfect supercell, in the DFT code, 3 runs (128 atoms): 517 to 1,836 s each on 32 vCPUs (AMD EPYC, Intel Xeon).", "PBEsol relaxations and searches for lower states under strain, in the DFT code, 3 runs (128 atoms): 965 to 3,181 s each on 32 vCPUs (AMD EPYC, Intel Xeon).", "r²SCAN relaxation and search for lower states of the perfect supercell, in the DFT code (128 atoms): 641 s on 32 vCPUs (Intel Xeon).", "r²SCAN relaxation and search for lower states, in the DFT code (128 atoms): 428 s on 32 vCPUs (AMD EPYC).", "RPBE relaxation and search for lower states of the perfect supercell, in the DFT code (128 atoms): 167 s on 32 vCPUs (Intel Xeon).", "RPBE relaxation and search for lower states, in the DFT code (128 atoms): 368 s on 32 vCPUs (Intel Xeon)."]}